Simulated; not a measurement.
{"formula": "NaBH4", "space_group": "P4_2/nmc", "property": "lattice thermal conductivity", "of": {"temperature_K": 600}, "method": {"name": "the phonons' Boltzmann equation with three-phonon, four-phonon and isotope scattering, and wave-like tunnelling between branches, on forces from r²SCAN", "program": "The DFT code, phono3py 4.13 and FourPhonon 1.3, with our own scripts for the force constants", "known_error": "In our tests near 300 K, some in PBEsol, crystals that were too anharmonic for this method or had imaginary modes came out at 0.3 to 4 times the measured value."}, "notes": ["The crystal is taken as perfectly ordered, and any mixing of its elements on one kind of site, as in a solid solution, would usually lower the conductivity, and greatly if their masses differ widely.", "Wavevectors q are in the reciprocal axes of the conventional cell.", "The remaining notes are on the crystal's structure and ground state.", "The gap in r²SCAN is typically 20 to 30% too narrow, by our tests."], "caution": "Some of these results are doubtful; see the notes after them.", "structure": {"origin_choice": 2, "cell": {"a": 4.294, "c": 5.803}, "sites": [["Na", "2a", 0.75, 0.25, 0.75], ["B", "2b", 0.75, 0.25, 0.25], ["H", "8g", 0.25, 0.5175, 0.6295]], "relaxed_in": "r²SCAN", "starting_structure": "a calculated one from the Materials Project"}, "values": {"conductivity_W_per_m_K": null}, "ground_state": {"method": "r²SCAN", "program": "dft", "energy_above_hull_meV_per_atom": 0, "magnetic_order": "none"}, "notes_on_the_results": {"notes": ["The conductivity isn't settled, since at 600 K the calculated widths of its phonons are on average 63.6% of their frequencies, counting none as over 100%, and we trust this perturbation theory only up to 8%. Without four-phonon scattering, whose calculated rates are unsure once they are so high, the mean width would be 20.8%. The fitted force constants give no imaginary phonon.", "The solution itself came to 2.32 W/(m K), as a mean over directions. That and the figures below may be far off, and count as no values. In our tests, crystals that were too anharmonic mostly came out at 0.4 to 0.9 times their measured conductivities, but CuI at 4 times. The force constants were fitted to the forces in 76 randomly displaced supercells, with Born charges found by perturbation theory with r²SCAN.", "By direction, the solution came to 2.30 W/(m K) in the plane of a and b, and 2.37 along c.", "The heat capacity is 3.03 MJ/(m³ K). In displacements as large as classical thermal motion's, the cubic forces are 27% of the harmonic ones. The strongest bonds set that figure, which says little of a loosely held atom. Over all the modes, most of which carry little heat, the phonons' widths are on average 63.6% of their frequencies, and would be 20.8% without four-phonon scattering. Four-phonon collisions make 54% of the scattering of those that carry the heat.", "Half of the heat is carried by phonons below 64 cm⁻¹, and nine tenths below 193, in a spectrum that reaches 2462 and whose widest gap runs from 1302 to 2376. Half is carried by free paths of over 1.1 nm, in modes that hold 0.69% of the heat capacity. Half is carried by phonons that are faster than 3.1 km/s, and half by those that live longer than 0.28 ps. These medians follow whichever modes still carry the heat, so more scattering can raise them.", "By frequency, in steps of 25 cm⁻¹ from zero, the shares of the heat are 11, 24, 22, 10, 12, 5, 5, 3, 3 and 1%, with 4% above 250. By branch, counted from the lowest at each wavevector, the first 6 carry 14, 29, 25, 5, 8 and 3%, and the other 30 together 15%.", "These are the 8 modes with the largest shares of the heat on this mesh of 847 wavevectors, each with its number of equivalent wavevectors, its frequency, speed and lifetime, and their joint share: branch 3 at q = (1/11, 0, 0), ×4, 42 cm⁻¹, 5.7 km/s, 2.0 ps, 8.5%; branch 2 at q = (1/11, 0, 0), ×4, 21 cm⁻¹, 3.0 km/s, 5.2 ps, 6.2%; branch 3 at q = (1/11, 0, 1/7), ×8, 63 cm⁻¹, 5.6 km/s, 0.68 ps, 5.4%; branch 2 at q = (1/11, 1/11, 1/7), ×8, 44 cm⁻¹, 3.2 km/s, 1.3 ps, 3.0%; branch 2 at q = (1/11, 0, 1/7), ×8, 39 cm⁻¹, 3.5 km/s, 0.88 ps, 2.7%; branch 2 at q = (1/11, 1/11, 0), ×4, 38 cm⁻¹, 3.5 km/s, 1.9 ps, 2.6%; branch 3 at q = (0, 0, 1/7), ×2, 53 cm⁻¹, 6.3 km/s, 0.80 ps, 2.6%; branch 1 at q = (0, 0, 1/7), ×2, 23 cm⁻¹, 2.7 km/s, 3.1 ps, 1.9%. The modes nearest Γ also stand for the longer waves that the mesh misses, so their shares, and those of the lowest frequencies, depend on the mesh. The four-phonon rates are sampled at random, so the lifetime and share of a mode that is scattered mostly that way can be far off.", "It would be 18% higher without four-phonon scattering, the same with one isotope of each element, and the same by relaxation times. Tunnelling between modes gives 90% of it, or 2.1 W/(m K), which is left out of the shares of the heat above. In grains of 100 nm, whose walls scatter every phonon, it is 2.31 W/(m K), or 100% as much. That includes 2.1 W/(m K) of tunnelling, which was calculated again with the walls' scattering added to the modes' widths. Of the heat in those grains, tunnelling aside, half is carried below 66 cm⁻¹ and nine tenths below 196, and the lowest three branches carry 67%. With tunnelling, the conductivity within such a grain is 2.28 W/(m K) along a, 2.28 along b and 2.36 along c. Tunnelling isn't calculated again for the mean values without four-phonon scattering and with one isotope of each element, but is held at 2.1 W/(m K).", "By the fitted force constants, the lowest optical mode at Γ is 105 cm⁻¹, moving the atoms mostly perpendicular to c, with 98% of its kinetic energy on Na; and the lowest mode of the waves that double the cell, at Z, is 69 cm⁻¹, moving the atoms mostly perpendicular to c, with 60% of its kinetic energy on Na, 30% on B and 10% on H. A mode can be low because its atoms are heavy, so these shares needn't show which atom is held most loosely.", "At 600 K its phonons are strongly damped. Heat then also shifts their frequencies, which is left out, and can change the value by a third or more. The widths and the four-phonon share may be too high, and the conductivity too low, since the crystal has stiff bonds, with phonons up to 2462 cm⁻¹, and where such bonds swing, as in a molecular ion, this method can overstate four-phonon scattering. Hydrogen's zero-point motion is large, and its effect on the force constants is left out. In our test, r²SCAN gave LiH 1.5 times its measured conductivity, and NaH 3 times a pressed pellet's.", "A separate calculation of its harmonic spectrum, by frozen waves, found no imaginary mode at its own wavevectors.", "The remaining notes are on the crystal's structure and ground state.", "The crystal's relaxation began in space group P-42_1c with 12 atoms in the primitive cell, and ended within 0.03 Å of the higher symmetry of space group P4_2/nmc."]}, "run_times": {"this_property": ["Drawing of randomly displaced supercells: 1 s on 4 vCPUs (Intel Xeon).", "r²SCAN single point, 52 runs: from 3 s (60 atoms, 12 k-points) to 12 s (60 atoms, 16 k-points) on 16 vCPUs, summing to 5.4 min.", "r²SCAN single point, 28 runs: from 8 s (36 atoms, 18 k-points) to 12 s (48 atoms, 12 k-points) on 4 vCPUs (AMD EPYC), summing to 4.5 min.", "r²SCAN DFPT permittivity and Born charges with their ground state (12 atoms, 96 k-points, further k-points of its own for the field's response): 11 s on 4 vCPUs (Intel Xeon).", "phono3py and FourPhonon, phonon Boltzmann transport with three-phonon scattering and randomly sampled four-phonon processes, after a fit of force constants to given forces (12 atoms, 847 three-phonon q-points): 4.0 min on 16 vCPUs (AMD EPYC).", "Together these used 2.8 vCPU-hours."]}}